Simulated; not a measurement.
{"formula": "Eu2Os3B5", "space_group": "C2", "property": "magnetic ordering temperature, exchange couplings and magnons", "method": {"name": "r²SCAN+U (U = 5.4 eV on Eu) linear response, with a classical Monte Carlo", "program": "The DFT code and UppASD 6.0.2"}, "notes": ["These values belong to the calculated collinear order, which may well not be the real one, and another order would have others.", "The spins are turned slightly, with all the electrons free to relax, and the energy is mapped on E = −Σ J e·e over pairs of unit vectors, so a positive J favours parallel spins.", "The model leaves out anisotropy, which can hold a collinear order against a small gain.", "The Curie–Weiss temperature is much rougher than an ordering temperature, and can have the wrong sign where couplings compete.", "A coupling's neighbours are the number of such pairs that an atom of its first site has, on average.", "The values leave out spin–orbit coupling.", "The remaining notes are on the crystal's structure and ground state.", "r²SCAN puts Eu's filled 4f levels too high, which narrows the gap of a compound of divalent Eu or closes it, and its volume can be 5% too small. It also binds trivalent Eu too weakly, by about 0.6 eV for each Eu atom beyond its usual error, in our test against measurement.", "r²SCAN can choose the wrong magnetic order in a metal."], "caution": "Some of these results are doubtful; see the notes after them.", "values": {"neel_temperature_K": null, "mean_field_temperature_K": null, "curie_weiss_temperature_K": 43, "model_keeps_the_order": false, "magnon_bandwidth_meV": null, "mean_spins_with_what_they_induce_μB": {"Eu": 7.07}, "chief_couplings": [{"pair": "Eu–Eu", "distance_Å": 3.64, "neighbours": 1, "spins": "opposed", "J_meV": 0.65}, {"pair": "Eu–Eu", "distance_Å": 3.72, "neighbours": 2, "spins": "parallel", "J_meV": 4.25}, {"pair": "Eu–Eu", "distance_Å": 4.06, "neighbours": 2, "spins": "parallel", "J_meV": 0.17}, {"pair": "Eu–Eu", "distance_Å": 5.71, "neighbours": 2, "spins": "parallel", "J_meV": 0.85}, {"pair": "Eu–Eu", "distance_Å": 5.71, "neighbours": 2, "spins": "parallel", "J_meV": -0.66}, {"pair": "Eu–Eu", "distance_Å": 5.86, "neighbours": 1, "spins": "parallel", "J_meV": 1.13}, {"pair": "Eu–Eu", "distance_Å": 5.88, "neighbours": 2, "spins": "opposed", "J_meV": -0.53}, {"pair": "Eu–Eu", "distance_Å": 6.5, "neighbours": 1, "spins": "parallel", "J_meV": 0.72}]}, "structure": {"cell": {"a": 10.685, "b": 4.059, "c": 8.054, "beta": 125.23}, "sites": [["Eu", "4c", 0.165, 0, 0.7648], ["Os", "2a", 0, 0.2157, 0], ["Os", "4c", 0.1326, 0.4848, 0.4042], ["B", "2b", 0, 0.4946, 0.5], ["B", "4c", 0.0259, 0.7223, 0.12], ["B", "4c", 0.1456, 0.0011, 0.3129]], "relaxed_in": "r²SCAN", "starting_structure": "a measured one from the Crystallography Open Database"}, "ground_state": {"method": "r²SCAN", "program": "dft", "energy_above_hull_meV_per_atom": 0, "magnetic_order": "antiferromagnetic"}, "notes_on_the_results": {"notes": ["Europium's couplings are weak, so they can be sensitive to the PAW data, to the U, and to the orbitals on which that acts, which here are orthogonalised pseudo-atomic ones.", "In this calculation it is a metal.", "All of one atom's couplings add up to: Eu +10.4 meV. In such a sum each counts as positive where it favours this order. The model fades them out between 12 and 24 Å, and each sum is of the faded ones, though the chief couplings are given whole. In the model, parallel spins lie 0.34 meV per spin below this order, with the structure held.", "Cooled in UppASD, the model ends in another collinear order, 0.34 meV per spin below this order. That gain is 6.2% of the cooled state's energy. In that state the Eu–Eu pairs at 3.64 Å that are opposed in this order have a mean cosine of +1.00, and the Eu–Eu pairs at 5.88 Å that are opposed in this order have a mean cosine of +1.00.", "In a classical Monte Carlo (UppASD) the cooled state orders at 21 K, against 43 K in mean field. Since that state isn't the collinear order that was calculated, neither of its temperatures is given as a value. Couplings from small turns may not hold so far from the calculated order, so they suggest only that turning some spins would lower it.", "The response is on a k-mesh of 324 points, with a smearing of 0.1 eV.", "A metal's distant couplings converge slowly. In our test on 142 metals of up to 16 atoms, by the force theorem, a k-mesh 1.5 times as fine, with the couplings faded out by 36 Å, changed the mean-field temperature by a median 1%. It changed those stiffnesses and magnon speeds that we would give as values by a median 3%, and one in ten by over 14%, and it reversed the order's stability against small turns in 9 of the metals.", "The remaining notes are on the crystal's structure and ground state.", "Spin–orbit coupling takes the ground state's density of states at the Fermi level from 0.57 to 0.70 per eV per atom."]}, "run_times": {"this_property": ["r²SCAN+U single point (20 atoms, 54 k-points, spin-polarised, light settings): 11 s on 16 vCPUs (AMD EPYC).", "r²SCAN+U single point with exchange couplings (20 atoms, 324 k-points, spin-polarised): 30 min on 60 vCPUs (Intel Xeon).", "UppASD, classical Heisenberg Monte Carlo temperature scan with the model's ground state (4 spins and 1,634 couplings per cell, supercells of some thousands of spins): 12 min on 2 vCPUs (AMD EPYC).", "Together these used 30 vCPU-hours."]}}